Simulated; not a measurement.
{"material": "amorphous SiO₂/largely crystalline HfO₂ with an oxide layer of 75% Mg and 25% W", "family": "dipole layers between amorphous silica and largely crystalline hafnia", "design": {"dopant": "Mg", "codopant": "W", "share": 25}, "added_cations_1e14_per_cm2": {"Mg": 5.44, "W": 1.81}, "method": "Learned potentials made this structure. NEP89 quenched the two films, and PET-MAD relaxed them, and then, with every mass set to 25 u, melted the middle of the stack at 5000 K, held it at 3200 K for 4.5 ps, cooled it to 1400 K in 9 ps and then to 100 K, and relaxed it. r²SCAN at 500 eV (PAW, Γ point, dipole correction) then relaxed it for up to 12 steps, towards 0.12 eV/Å. Atoms tagged 0 stayed where the potentials put them, and those tagged 2 moved as one body. The undoped stacks' and crystalline oxides' values were calculated beforehand in the DFT code, with the same PAW files. A threshold shift is the vacuum step of a blank, which is the same stack with a layer of HfO₂, less this stack's.", "check_against_measurements": "This method missed its check: for six elements, differences between mean shifts were 0.32 V off, where 0.25 was allowed and predicting no change gives 0.44. That supports a large change's direction, and not its size. The other quantities are unchecked. No measured shift was compared for W.", "limits": "There is no silicon channel, gate metal or fixed charge, and the layer was put at the interface by hand. The potentials have no explicit long-range electrostatics. PET-MAD's energies favour large dipoles more than r²SCAN's do, so it probably exaggerates differences between layers. The slab's free faces can set its gap. The melt's height is fixed by an assumed volume for each oxide, which the added thickness mostly repeats.", "note": "This is one small glass. Its step scatters from glass to glass by 0.6 to 1.2 V, depending on the layer, so only the mean of many is a prediction. A state's shares are as the DFT code divides it among the atoms, and another division would give other shares.", "zero_of_the_shifts": "The blank only adds HfO₂ to HfO₂, which should shift nothing, yet its vacuum step lies 0.26 ± 0.05 V from that of the stack with no layer, for an unknown cause. So the zero of these shifts is unsure by about that much, and those from the blank were mostly more negative than the measured ones. This layer's mean shift is negative from the blank and positive from the stack with no layer, so the calculation doesn't show which way it moves a threshold.", "threshold_shift_of_all_cells_V": {"mean": -0.252, "standard_error": 0.067, "cells": 127, "mean_from_the_stack_with_no_layer": 0.016}, "r2SCAN": {"vacuum_step_hafnia_less_silica_eV": 0.545, "slab_gap_eV": 2.957, "highest_filled_state_shares": {"O": 0.96, "Si": 0.0, "Hf": 0.04, "Mg": 0.0, "W": 0.0}, "lowest_empty_state_shares": {"O": 0.41, "Si": 0.01, "Hf": 0.05, "Mg": 0.01, "W": 0.53}, "threshold_shift_V": -1.429, "largest_force_left_eV_per_angstrom": 0.099, "dopants": {"Mg": {"effective_coordination_number": 4.19, "oxygen_bond_angstrom": 2.013, "share_of_its_oxygens_on_Si": 0.4, "share_of_its_oxygens_on_Hf": 0.55}, "W": {"effective_coordination_number": 4.25, "oxygen_bond_angstrom": 1.805, "share_of_its_oxygens_on_Si": 0.11, "share_of_its_oxygens_on_Hf": 0.56}}, "Si_O_Si_bridges": 43, "oxygens_on_one_Si": 9, "O_O_bonds": 0}, "structure_from_the_learned_potentials": {"cell_angstrom": [10.5, 10.5, 29.0], "elements": "O Si O O O O Si O O O Si O O Si O O Si Si Si O O Si O O O Si Si O Si O O O Si O O Si Si O O Si O Si O Si O O O O Si Si O O Si O O Si O O Si O O O O O O O Si O O O Si O O O Hf O O O O O Hf O O Hf O O Hf O O O Hf O O O Hf O O O Hf O Hf O O O O O O O O O O O Hf O O Hf Hf Hf O O Hf O O Hf Hf Hf Hf Hf Hf Hf O O O Hf Hf Hf O O O O O O Hf O Mg O O O O O O Mg O O W Mg W Mg Mg O O O Mg O", "tags": "01001000101100110111010010110011010010011000100000010010000101110110111111221222111211221221211221211122211212222211212222212122211111112111121211111111111111111111", "positions_angstrom": [[7.891, 5.193, 6.53], [9.216, 2.972, 9.903], [6.822, 0.282, 8.26], [1.609, 0.13, 8.21], [1.938, 1.283, 10.437], [0.536, 1.276, 6.089], [8.693, 3.921, 7.194], [8.406, 7.182, 8.231], [3.694, 9.711, 12.617], [0.491, 7.145, 8.124], [9.783, 6.052, 11.868], [7.88, 2.042, 9.995], [2.058, 3.404, 5.58], [9.74, 7.282, 9.17], [9.894, 6.119, 10.244], [7.021, 8.912, 10.137], [4.563, 2.6, 8.469], [1.656, 4.302, 13.111], [3.381, 8.291, 13.307], [6.872, 7.702, 12.305], [5.439, 8.671, 7.963], [10.004, 9.032, 11.627], [3.94, 5.146, 5.441], [1.858, 6.798, 5.851], [3.11, 4.945, 13.005], [4.308, 0.776, 6.14], [3.87, 5.858, 11.926], [10.018, 7.588, 12.399], [6.03, 9.64, 9.114], [7.02, 7.79, 6.057], [6.818, 2.839, 13.66], [4.202, 1.561, 11.959], [7.302, 1.797, 8.526], [9.966, 8.683, 10.016], [4.41, 7.724, 5.696], [0.564, 7.515, 6.527], [7.175, 9.161, 11.773], [9.622, 7.086, 5.899], [4.414, 2.258, 5.391], [3.018, 2.256, 11.156], [1.206, 4.027, 14.615], [1.221, 1.483, 9.013], [6.127, 2.892, 8.566], [3.434, 6.524, 6.177], [3.508, 9.384, 16.372], [3.928, 3.719, 7.514], [5.436, 10.142, 5.783], [4.317, 1.161, 7.732], [8.194, 6.815, 6.651], [3.628, 3.622, 5.925], [8.135, 2.38, 7.242], [2.065, 8.386, 14.231], [0.884, 2.815, 6.509], [3.536, 6.479, 7.787], [10.168, 1.776, 9.287], [1.424, 10.497, 6.589], [8.848, 4.271, 8.755], [2.868, 0.084, 5.852], [5.616, 8.594, 6.346], [9.684, 3.108, 11.417], [0.703, 9.109, 6.27], [8.334, 5.378, 12.081], [6.604, 3.114, 16.473], [4.831, 10.228, 10.104], [10.112, 3.799, 6.421], [3.8, 2.896, 9.877], [4.326, 5.934, 9.061], [1.507, 2.741, 8.026], [5.847, 6.007, 9.302], [0.566, 5.225, 12.389], [4.721, 0.052, 11.724], [3.448, 5.534, 10.325], [0.798, 6.56, 15.538], [6.627, 1.256, 19.781], [10.148, 0.633, 22.079], [8.4, 10.017, 21.792], [8.105, 3.686, 18.653], [6.648, 9.695, 23.604], [8.399, 7.294, 21.6], [8.395, 2.044, 21.593], [6.814, 5.022, 17.676], [2.794, 3.236, 19.067], [3.208, 0.845, 19.995], [4.897, 8.548, 23.181], [10.188, 0.595, 19.872], [9.149, 1.137, 17.58], [1.396, 8.549, 23.185], [1.396, 4.771, 21.795], [6.197, 10.339, 12.304], [4.897, 10.018, 21.79], [8.396, 3.295, 23.179], [7.098, 6.299, 19.103], [8.398, 4.769, 21.793], [7.391, 8.213, 14.898], [1.195, 7.184, 19.475], [3.148, 2.002, 23.548], [3.152, 7.254, 23.557], [1.383, 8.315, 17.745], [6.647, 5.882, 22.084], [3.628, 6.23, 16.898], [8.524, 1.865, 19.352], [1.289, 5.502, 18.168], [4.895, 4.77, 21.793], [6.644, 7.254, 23.552], [6.646, 2.003, 23.547], [10.062, 9.97, 15.837], [3.232, 7.338, 12.008], [4.893, 7.295, 21.597], [4.466, 1.4, 17.622], [4.895, 2.044, 21.593], [10.143, 2.001, 23.552], [1.396, 10.019, 21.792], [3.146, 0.633, 22.078], [1.394, 7.297, 21.602], [9.684, 2.029, 14.033], [6.308, 6.861, 14.28], [8.398, 8.547, 23.183], [9.964, 4.608, 18.601], [3.146, 9.695, 23.605], [1.393, 2.046, 21.595], [4.896, 3.295, 23.179], [10.149, 9.694, 23.608], [10.144, 7.252, 23.561], [3.147, 0.741, 16.299], [10.146, 5.885, 22.087], [1.487, 1.776, 19.465], [1.395, 3.297, 23.181], [6.649, 0.632, 22.077], [3.146, 5.885, 22.086], [10.232, 9.768, 18.112], [4.472, 1.62, 14.954], [10.378, 3.04, 19.651], [5.185, 4.123, 18.645], [2.54, 7.68, 16.187], [4.777, 2.129, 19.359], [3.359, 5.074, 18.464], [6.646, 4.443, 23.606], [8.49, 8.918, 17.936], [10.296, 8.551, 19.72], [10.048, 6.045, 19.969], [3.066, 6.29, 19.945], [10.146, 4.442, 23.609], [10.36, 1.546, 15.827], [3.145, 4.443, 23.608], [8.563, 3.52, 13.084], [9.128, 4.929, 14.428], [8.622, 9.79, 12.002], [1.589, 0.946, 14.944], [6.377, 5.746, 15.886], [9.091, 5.594, 16.985], [0.011, 3.489, 16.757], [0.74, 9.756, 14.24], [0.541, 10.083, 12.28], [5.398, 5.661, 12.281], [10.335, 5.067, 15.666], [8.079, 9.463, 16.098], [6.237, 2.036, 15.132], [8.433, 7.666, 19.548], [6.813, 6.13, 11.067], [7.176, 0.585, 15.433], [4.439, 7.638, 14.342], [1.923, 2.915, 12.212], [0.187, 1.589, 12.364], [1.403, 0.924, 17.596]]}, "structure_after_r2SCAN": {"cell_angstrom": [10.5, 10.5, 29.0], "elements": "O Si O O O O Si O O O Si O O Si O O Si Si Si O O Si O O O Si Si O Si O O O Si O O Si Si O O Si O Si O Si O O O O Si Si O O Si O O Si O O Si O O O O O O O Si O O O Si O O O Hf O O O O O Hf O O Hf O O Hf O O O Hf O O O Hf O O O Hf O Hf O O O O O O O O O O O Hf O O Hf Hf Hf O O Hf O O Hf Hf Hf Hf Hf Hf Hf O O O Hf Hf Hf O O O O O O Hf O Mg O O O O O O Mg O O W Mg W Mg Mg O O O Mg O", "tags": "01001000101100110111010010110011010010011000100000010010000101110110111111221222111211221221211221211122211212222211212222212122211111112111121211111111111111111111", "positions_angstrom": [[7.891, 5.193, 6.53], [9.249, 2.945, 9.888], [6.822, 0.282, 8.26], [1.609, 0.13, 8.21], [1.917, 1.356, 10.464], [0.536, 1.276, 6.089], [8.693, 3.921, 7.194], [8.406, 7.182, 8.231], [3.701, 9.77, 12.636], [0.491, 7.145, 8.124], [9.825, 6.037, 11.856], [7.891, 2.052, 9.992], [2.058, 3.404, 5.58], [9.74, 7.282, 9.17], [9.87, 6.111, 10.228], [7.061, 8.934, 10.095], [4.563, 2.6, 8.469], [1.769, 4.406, 13.082], [3.62, 8.258, 13.203], [6.92, 7.585, 12.164], [5.439, 8.671, 7.963], [10.027, 9.014, 11.617], [3.94, 5.146, 5.441], [1.858, 6.798, 5.851], [3.136, 5.212, 13.02], [4.308, 0.776, 6.14], [4.041, 5.846, 11.854], [10.075, 7.566, 12.375], [6.03, 9.64, 9.114], [7.02, 7.79, 6.057], [6.971, 2.758, 13.573], [4.28, 1.569, 11.903], [7.302, 1.797, 8.526], [9.967, 8.678, 10.003], [4.41, 7.724, 5.696], [0.564, 7.515, 6.527], [7.202, 9.085, 11.738], [9.622, 7.086, 5.899], [4.414, 2.258, 5.391], [3.078, 2.279, 11.148], [1.342, 4.074, 14.575], [1.221, 1.483, 9.013], [6.127, 2.892, 8.566], [3.434, 6.524, 6.177], [3.606, 9.368, 16.05], [3.928, 3.719, 7.514], [5.436, 10.142, 5.783], [4.317, 1.161, 7.732], [8.194, 6.815, 6.651], [3.628, 3.622, 5.925], [8.135, 2.38, 7.242], [2.231, 8.179, 14.017], [0.884, 2.815, 6.509], [3.536, 6.479, 7.787], [10.151, 1.737, 9.214], [1.424, 10.497, 6.589], [8.848, 4.271, 8.755], [2.868, 0.084, 5.852], [5.616, 8.594, 6.346], [9.797, 3.076, 11.37], [0.703, 9.109, 6.27], [8.394, 5.329, 12.087], [6.833, 3.093, 16.364], [4.834, 10.223, 10.093], [10.112, 3.799, 6.421], [3.805, 2.906, 9.851], [4.336, 5.894, 9.034], [1.507, 2.741, 8.026], [5.865, 5.956, 9.225], [0.62, 5.208, 12.316], [4.756, 0.044, 11.715], [3.472, 5.481, 10.302], [0.877, 6.601, 15.467], [6.854, 1.184, 19.605], [10.402, 0.58, 21.904], [8.655, 9.963, 21.617], [8.314, 3.61, 18.554], [6.903, 9.641, 23.429], [8.654, 7.24, 21.425], [8.65, 1.99, 21.418], [7.02, 4.97, 17.632], [2.978, 3.121, 18.737], [3.446, 0.798, 19.814], [5.152, 8.494, 23.006], [10.426, 0.52, 19.687], [9.347, 1.069, 17.421], [1.651, 8.496, 23.01], [1.651, 4.717, 21.62], [6.21, 10.235, 12.298], [5.152, 9.964, 21.614], [8.651, 3.241, 23.004], [7.302, 6.199, 19.103], [8.652, 4.715, 21.617], [7.656, 8.129, 14.72], [1.433, 7.127, 19.311], [3.403, 1.948, 23.373], [3.406, 7.2, 23.382], [1.632, 8.273, 17.595], [6.902, 5.829, 21.908], [3.795, 6.155, 16.685], [8.744, 1.786, 19.21], [1.458, 5.444, 17.974], [5.15, 4.716, 21.618], [6.899, 7.201, 23.377], [6.901, 1.949, 23.371], [10.275, 9.915, 15.685], [3.7, 7.429, 11.806], [5.148, 7.241, 21.422], [4.753, 1.252, 17.434], [5.15, 1.99, 21.417], [10.398, 1.947, 23.376], [1.651, 9.965, 21.617], [3.401, 0.58, 21.902], [1.648, 7.243, 21.427], [9.817, 2.061, 13.99], [6.551, 6.766, 14.195], [8.653, 8.493, 23.008], [10.165, 4.528, 18.525], [3.4, 9.642, 23.43], [1.648, 1.992, 21.42], [5.15, 3.241, 23.003], [10.404, 9.64, 23.433], [10.399, 7.198, 23.386], [3.319, 0.728, 16.142], [10.401, 5.831, 21.911], [1.711, 1.702, 19.31], [1.65, 3.243, 23.006], [6.904, 0.578, 21.902], [3.4, 5.831, 21.91], [10.447, 9.684, 17.95], [4.581, 1.731, 14.832], [10.609, 2.964, 19.533], [5.368, 4.051, 18.501], [2.705, 7.606, 16.014], [5.008, 2.037, 19.163], [3.533, 4.982, 18.242], [6.901, 4.389, 23.431], [8.706, 8.844, 17.774], [10.533, 8.488, 19.559], [10.291, 6.005, 19.818], [3.286, 6.17, 19.745], [10.401, 4.388, 23.433], [10.556, 1.511, 15.736], [3.4, 4.389, 23.433], [8.7, 3.506, 13.074], [9.236, 4.98, 14.386], [8.636, 9.725, 12.014], [1.761, 0.94, 14.747], [6.572, 5.744, 15.856], [9.23, 5.581, 16.956], [0.135, 3.463, 16.647], [0.998, 9.675, 14.133], [0.584, 10.066, 12.22], [5.523, 5.409, 12.164], [10.451, 5.089, 15.625], [8.275, 9.419, 15.938], [6.372, 2.002, 15.061], [8.653, 7.606, 19.41], [6.9, 5.986, 10.964], [7.23, 0.49, 15.34], [4.7, 7.621, 14.217], [2.096, 3.028, 12.209], [0.339, 1.582, 12.379], [1.603, 0.875, 17.41]]}, "run_times": ["melt and quench of 2 cells with the learned potential PET-MAD, 64 runs (164 atoms): 1,999 to 5,488 s each on 4 vCPUs (AMD EPYC, Intel Xeon).", "r²SCAN relaxation, 128 runs (164 atoms): 104 to 896 s each on 16 vCPUs (AMD EPYC, Intel Xeon).", "HSE06 single point, 4 runs (164 atoms): 408 to 715 s each on 16 vCPUs (AMD EPYC, Intel Xeon)."]}